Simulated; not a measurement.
{"formula": "YbAg2Se2", "space_group": "P-3m1", "property": "Bader charges", "method": {"name": "r²SCAN, with Bader's analysis of the density", "program": "our DFT code", "known_error": "In our tests on over 100 crystals, our DFT code's and VASP's mean charges of an element differed by 0.01 e in the median, and by about 0.3 e at most, in perchlorates, where our DFT code's match a calculation with all the electrons."}, "notes": ["A Bader charge is not an oxidation state: in a salt it's usually smaller, and in an alloy it also counts how the atoms share the space.", "Our own script averages the atoms' charges, and gives any maximum of the density on a bond between two like atoms of a non-metal or metalloid to those atoms.", "Electrons between the atoms, as in an electride, count as an atom's unless the density has a maximum there.", "The values leave out spin–orbit coupling.", "The remaining notes are on the crystal's structure and ground state.", "r²SCAN binds trivalent Yb too weakly, by about 0.6 eV for each Yb atom beyond its usual error, and divalent YbCl₂ by 0.4, in our tests against measurement."], "caution": "The crystal's structure or ground state is in some doubt; see the notes after the results.", "structure": {"cell": {"a": 4.313, "c": 7.106}, "sites": [["Ag", "2d", "1/3", "2/3", 0.3887], ["Yb", "1a", 0, 0, 0], ["Se", "2d", "1/3", "2/3", 0.7789]], "relaxed_in": "r²SCAN", "starting_structure": "a calculated one from the Open Quantum Materials Database"}, "values": {"mean_charges_e": {"Ag": 0.28, "Yb": 1.51, "Se": -1.04}, "mean_basin_volumes_Å3": {"Ag": 20.7, "Yb": 16.8, "Se": 28.1}}, "ground_state": {"method": "r²SCAN", "program": "our DFT code", "energy_above_hull_meV_per_atom": 50, "magnetic_order": "none"}, "notes_on_the_results": {"notes": ["The remaining notes are on the crystal's structure and ground state.", "r²SCAN puts ytterbium's filled 4f states too high, which often closes a gap. In that functional the crystal's electrons nearly fill whole bands, so the real one may well be a semiconductor.", "Spin–orbit coupling takes the ground state's density of states at the Fermi level from 0.30 to 1.74 per eV per atom. So large a change may come from a sharp peak, and is then unreliable."]}, "run_times": {"this_property": ["Our DFT code, r²SCAN single point with Bader charges (5 atoms, 972 k-points): 13 s on 4 vCPUs (AMD EPYC)."]}}